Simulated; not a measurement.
{"formula": "Mn4Co8Ga3Ge", "space_group": "R-3m", "property": "relaxed structure and formation energy", "method": {"name": "r²SCAN", "program": "dft", "known_error": "On magnetic metals in our tests, it missed measured formation enthalpies by 0.08 eV per atom and volumes by 2% on average. Its competing phases and elements may have used any of our builds. Put on one zero, their energies agreed within 0.13 meV per atom in nine of ten, but about one magnetic run in fifty ended in another state."}, "notes": ["A learned potential took the relaxation's first steps, and DFT finished it. No distortion of lower symmetry was looked for, except any that an order of spins or orbitals brings, so the crystal may be unstable against one.", "The hull is built from a list of measured and predicted phases of these elements, in the same method. Most of those were relaxed by a learned potential and then loosely by DFT, which in a few left the potential's cell as it was.", "In our tests the cohesive energies of 22 transition metals missed by 0.4 eV per atom on average, and a compound carries its elements' errors in proportion.", "The states at the Fermi level are averaged over about 0.1 eV.", "A label such as Mn1 counts that element's sites, in the structure's order.", "Our list of phases has no other structure of this formula, so none was compared.", "The relaxed crystal is itself among the listed phases, one from the Materials Project.", "r²SCAN puts the magnetic metals Cr, Fe and Co too low in energy beside many of their compounds, so one that has been made can seem unstable, most of all where that element is among its competing phases. In our tests, the formation energies of CoSb, Co₂P, Zr₂Co, HfCo₂, FeGe, FeSi and Cr₃Si lay about 0.1 to 0.2 eV per atom above measured ones, but those of Pt's alloys with Cr or Fe (CrPt₃, FePt, FePt₃ and Fe₃Pt) lay about as far below.", "r²SCAN can give a metal moments that are too large, or that the real one lacks, and can choose the wrong order."], "caution": "Some of these results are doubtful; see the notes after them.", "structure": {"cell": {"a": 4.015, "c": 39.336}, "sites": [["Mn", "6c", 0, 0, 0.1244], ["Mn", "6c", 0, 0, 0.3751], ["Co", "6c", 0, 0, 0.0625], ["Co", "6c", 0, 0, 0.1869], ["Co", "6c", 0, 0, 0.3125], ["Co", "6c", 0, 0, 0.4381], ["Ga", "3a", 0, 0, 0], ["Ga", "6c", 0, 0, 0.25], ["Ge", "3b", 0, 0, 0.5]], "relaxed_in": "r²SCAN", "before_relaxation": {"source": "a calculated one from the Materials Project", "space_group": "R-3m", "cell": {"a": 4.047, "c": 39.621}, "sites": [["Mn", "6c", 0, 0, 0.1244], ["Mn", "6c", 0, 0, 0.3749], ["Co", "6c", 0, 0, 0.0628], ["Co", "6c", 0, 0, 0.1869], ["Co", "6c", 0, 0, 0.3125], ["Co", "6c", 0, 0, 0.4379], ["Ga", "3a", 0, 0, 0], ["Ga", "6c", 0, 0, 0.2501], ["Ge", "3b", 0, 0, 0.5]]}}, "values": {"formation_energy_eV_per_atom": -0.239, "energy_above_hull_meV_per_atom": 1, "cohesive_energy_eV_per_atom": 4.18, "band_gap_eV": 0.0, "states_at_fermi_level_per_eV_per_atom": 0.53, "unenhanced_sommerfeld_coefficient_mJ_per_K2_per_mol_of_atoms": 1.25, "density_g_per_cm3": 8.83, "volume_Å3_per_atom": 11.44, "magnetic_order": "ferromagnetic", "kind_of_order_is_decided_in_this_method": false, "net_moment_μB_per_formula_unit": 18.07, "dimensions_of_bonding": 3, "is_polar": false, "nearest_neighbours_Å": {"Co–Ge": 2.43, "Mn–Co": 2.43, "Co–Ga": 2.46}, "neighbours": {"Mn1": "8 Co at 2.43 to 2.47 Å, 3 Ga at 2.83 Å and 3 Ge at 2.85 Å", "Mn2": "8 Co (7 at 2.46 and 1 at 2.48 Å) and 6 Ga at 2.84 Å", "Co1 and Co3": "4 Mn at 2.43 to 2.46 Å, 4 Ga at 2.46 Å and 6 Co at 2.84 to 2.85 Å", "Co2": "3 Ge at 2.45 Å, 4 Mn (1 at 2.46 and 3 at 2.47 Å), 1 Ga at 2.48 Å and 6 Co (3 at 2.81 and 3 at 2.84 Å)", "Co4": "1 Ge at 2.43 Å, 4 Mn (3 at 2.44 and 1 at 2.48 Å), 3 Ga at 2.47 Å and 6 Co (3 at 2.84 and 3 at 2.85 Å)", "Ga1 and Ga2": "8 Co at 2.46 to 2.48 Å and 6 Mn at 2.83 to 2.84 Å", "Ge": "8 Co (2 at 2.43 and 6 at 2.45 Å) and 6 Mn at 2.85 Å"}, "shortest_distances_of_other_pairs_Å": {"Mn–Mn": 3.99}, "lowest_mixture_of_other_formulas": [{"formula": "Mn2Co4GaGe", "space_group": "R-3m", "share_of_atoms": 0.5, "formation_energy_eV_per_atom": -0.256, "structure_is_from": "the Materials Project"}, {"formula": "Mn4Co11Ga5", "space_group": "R-3m", "share_of_atoms": 0.417, "formation_energy_eV_per_atom": -0.213, "structure_is_by_analogy": true}, {"formula": "Mn2CoGa", "space_group": "Cmcm", "share_of_atoms": 0.083, "formation_energy_eV_per_atom": -0.277, "structure_is_from": "our own calculations"}], "energy_above_that_mixture_meV_per_atom": 1}, "notes_on_the_results": {"notes": ["The formation energy is relative to antiferromagnetic δ-Mn (lower in r²SCAN than its usual form), ferromagnetic fcc Co (lower in r²SCAN than its usual form), α-Ga and diamond Ge.", "The magnetic order is undecided, since the lowest states are too close to rank with confidence."]}, "run_times": {"relaxation_and_ground_state": ["The learned potential PET-OMat, first guess at the structure, which DFT may not use (16 atoms): 7 s on 4 vCPUs (AMD EPYC).", "r²SCAN single point, 5 runs (spin-polarised): from 20 s (16 atoms, 64 k-points) to 69 s (16 atoms, 1,352 k-points) on 4 vCPUs, summing to 3.5 min.", "r²SCAN single point, 15 runs (spin-polarised): from 6 s (16 atoms, 256 k-points, light settings) to 80 s (32 atoms, 196 k-points, light settings) on 16 vCPUs, summing to 9.1 min.", "r²SCAN single point, 3 runs (spin-polarised): from 4 s (16 atoms, 1,352 k-points) to 5 s (64 atoms, 100 k-points, light settings) on one H100 GPU, summing to 14 s.", "r²SCAN relaxation, 4 runs (spin-polarised): from 13 s (16 atoms, 256 k-points, 4 steps) to 1.8 min (32 atoms, 121 k-points, 7 steps) on 16 vCPUs, summing to 3.1 min.", "r²SCAN relaxation, 2 runs (spin-polarised): 5 s (16 atoms, 256 k-points, 6 steps) and 8 s (64 atoms, 60 k-points, 7 steps) on one H100 GPU.", "r²SCAN single point, 23 runs (spin-polarised, light settings): from 19 s to 4.5 min (both of those: 16 atoms, 256 k-points) on 16 vCPUs, summing to 57 min.", "r²SCAN single point, 5 runs (spin-polarised, light settings): from 76 s (16 atoms, 256 k-points) to 7.0 min (32 atoms, 169 k-points) on 4 vCPUs, summing to 20 min.", "r²SCAN single point, 4 runs (32 atoms, spin-polarised, light settings): from 2.0 min to 3.0 min (both of those: 169 k-points) on one H100 GPU, summing to 10 min.", "r²SCAN single point, 4 runs (32 atoms, spin-polarised, light settings): from 3.0 min (169 k-points) to 8.2 min (150 k-points) on 32 vCPUs (AMD EPYC), summing to 23 min.", "r²SCAN single point, with its SCF unconverged, 4 runs (16 atoms, 256 k-points, spin-polarised, light settings): 5.5 to 11 min each on 4 vCPUs, summing to 28 min.", "r²SCAN single point, with its SCF unconverged, 6 runs (32 atoms, spin-polarised, light settings): from 3.9 min (169 k-points) to 12 min (196 k-points) on 16 vCPUs, summing to 44 min.", "r²SCAN single point with band energies (16 atoms, 1,352 k-points, bands at 111 k-points, spin-polarised): 3.0 min on 4 vCPUs (Intel Xeon 6975P-C).", "Together these used 46 vCPU-hours and 11 min of an H100."]}}